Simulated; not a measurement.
{"formula": "Ca2Mg2GeSi", "space_group": "P4mm", "property": "point defect", "of": {"defect": "Si on Ge's site"}, "method": {"name": "HSE06 supercell at one k-point, with the atoms held where r²SCAN left them after a search in PBEsol, and corrected for its size", "program": "VASP 6.6.1, with our DFT code for the band gap and the permittivities, and pydefect 0.10.1 for the correction"}, "notes": ["Charges from +2 to −2 were calculated, in a supercell of 48 atoms whose images lie 11.4 Å apart. There, at one mean-value k-point, away from Γ, VASP relaxed 15 defect structures with PBEsol, and then, with r²SCAN, the best at each charge that the defect held. A relaxation stops, often at its first step in the second functional, once it is predicted to gain under 4 meV more in the first or 8 meV in the second, and that gain is counted. One that runs out of steps may have up to 50 meV left. The size correction (after Kumagai and Oba) uses a static permittivity of 23 to 27 by axis, from our DFT code's perturbation theory with r²SCAN. That functional gives this crystal a direct gap of only 0.32 eV, so the permittivity is a rough one, from a coarse k-mesh that avoids the points of high symmetry.", "VASP then ran HSE06 on one of the defect's structures and on the perfect cell, with the atoms held. Those are the states that were stable in r²SCAN or might become so, and the hybrid hasn't tested any other charge. The valence-band top is the perfect cell's highest level, moved by r²SCAN's step from its k-point to the true top, and the gap of 0.5 eV is HSE06's by our DFT code.", "An electron that might trap itself beside it wasn't sought. Only the nearest neighbours are listed, so longer bonds may be left out."], "caution": "The crystal's structure or ground state is in some doubt; see the notes after the results.", "structure": {"cell": {"a": 4.391, "c": 7.295}, "sites": [["Ca", "1a", 0, 0, 0], ["Ca", "1b", 0.5, 0.5, 0.3086], ["Mg", "2c", 0.5, 0, 0.6554], ["Ge", "1a", 0, 0, 0.4214], ["Si", "1b", 0.5, 0.5, 0.8853]], "relaxed_in": "r²SCAN", "starting_structure": "a calculated one from the Open Quantum Materials Database"}, "values": {"host_band_gap_eV": 0.5, "stable_charges": [0], "transition_levels": []}, "ground_state": {"method": "r²SCAN", "program": "our DFT code", "energy_above_hull_meV_per_atom": 24, "magnetic_order": "none"}, "notes_on_the_results": {"notes": ["The defect is neutral at every Fermi level, with no level found in the gap. No positive state was found to be stable in the gap. No negative state was found to be stable in the gap.", "Counting from the valence-band top, the study from r²SCAN's energies, in the same gap, has no level in the gap.", "At a charge of 0, it has 4 Mg at 2.76 Å and 5 Ca at 3.09 to 3.21 Å, where Ge had 4 Mg at 2.78 Å and 5 Ca at 3.07 to 3.21 Å.", "The remaining notes are on the crystal's structure and ground state.", "In r²SCAN, a gap as narrow as this crystal's is often half the real one, or less."], "on_the_method": {"known_error": "This sort of defect wasn't checked systematically, but donors' levels deeper than 0.1 eV were 0.3 eV from measured ones on average, and anion vacancies' 0.5 eV."}}, "run_times": {"this_property": ["Our DFT code, r²SCAN single point (6 atoms, 64 k-points): 7 s on 4 vCPUs (Intel Xeon).", "Our DFT code, HSE06 single point with band energies, 6 runs (6 atoms, 108 k-points): from 31 s (bands at 4 k-points) to 97 s (bands at 6 k-points) on 16 vCPUs, summing to 6.1 min.", "Our DFT code, r²SCAN single point with band energies (6 atoms, 128 k-points, bands at 4 k-points): 9 s on 4 vCPUs (Intel Xeon).", "Our DFT code, r²SCAN DFPT permittivity and Born charges with their ground state (6 atoms, 75 k-points): 3.2 min on 4 vCPUs (Intel Xeon).", "Our DFT code, r²SCAN DFPT Γ-point phonons with their ground state (6 atoms, 75 k-points): 10 min on 4 vCPUs (Intel Xeon).", "pydefect, finite-size charge corrections, 12 runs: 2 s each on 4 vCPUs, summing to 24 s.", "Its runs, timed or not, include those on the perfect crystal, and the semilocal search for the defect's structures."]}}